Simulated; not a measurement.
{"formula": "ZrSeS", "space_group": "P3m1", "property": "the gap and the moments in HISS, a hybrid with two range separations", "method": {"name": "a middle-range hybrid, starting from the crystal as relaxed in r²SCAN+rVV10", "program": "dft", "run_in": "HISS", "in_general": "HISS has exact exchange only at middle range (Lucero et al., 2012). Spin–orbit coupling and zero-point motion are left out. Allowing for those, in our tests it usually beat HSE06 in main-group semiconductors above 1.5 eV (tetrahedral ones mostly within 0.3), copper and silver halides, and wide-gap ionic crystals, though there it stays too narrow. Narrower gaps were too wide, and transition-metal oxides' by up to 3 eV. The DFT code gives the levels and the moments, and our own scripts find the band edges among them.", "caveats": ["The authors of HISS fitted its three parameters partly to the band gaps of a small set of solids, and this crystal may have been among them.", "Real crystals have S and Se mixed at random. This is an ordered model, with S on one side of each layer and Se on the other."]}, "notes": ["The DFT code calculated the crystal as relaxed in r²SCAN+rVV10, with no atom moved, in HISS, which has exact exchange only at middle range, on PBE: at most 36%, where two electrons are 0.8 Å apart, and none where they meet or are far apart."], "structure": {"cell": {"a": 3.731, "c": 6.029}, "sites": [["Zr", "1a", 0, 0, 0], ["Se", "1b", "1/3", "2/3", 0.2686], ["S", "1c", "2/3", "1/3", 0.7697]], "relaxed_in": "r²SCAN+rVV10", "starting_structure": "a calculated one from the Materials Project"}, "values": {"band_gap_by_HISS_in_eV": 1.67, "excess_of_the_least_direct_gap_over_the_band_gap_by_HISS_in_eV": 0.81}, "notes_on_the_results": {"notes": ["Band gap (HISS): 1.67 eV, indirect, from Γ to L. The least direct gap is 2.48 eV, at Γ. r²SCAN+rVV10's own gap is 0.91 eV, and its least direct gap is 1.56 eV."]}, "run_times": {"this_calculation": ["HISS single point with band energies (3 atoms, 243 k-points, bands at 3 k-points): 1.8 min on 16 vCPUs (AMD EPYC)."]}}